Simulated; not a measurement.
{"formula": "SrYMg2", "space_group": "P4/mmm", "property": "electric field gradients and quadrupole couplings", "method": {"name": "r²SCAN", "program": "dft", "known_error": "In our tests on 74 crystals, 83 quadrupole couplings of various elements lay typically 10% from the measured ones, and within 25% four times in five, though small ones can be far off."}, "notes": ["The gradients are for atoms at rest. Vzz is the tensor's principal value of largest size. A coupling is the size of eQVzz/h, for the isotope's tabulated quadrupole moment Q (Stone, IAEA, INDC(NDS)-0833, 2021)."], "caution": "Some of these results are doubtful; see the notes after them.", "values": {"sites": {"Sr": {"Vzz_1e21_V_per_m2": 5.12, "asymmetry": 0.0, "isotope": "87Sr", "quadrupole_coupling_size_MHz": 37.8, "highest_NQR_line_MHz": 6.29}, "Y": {"Vzz_1e21_V_per_m2": -1.95, "asymmetry": 0.0}, "Mg": {"Vzz_1e21_V_per_m2": 0.92, "asymmetry": 0.88, "Vzz_axis": "at right angles to c", "isotope": "25Mg", "quadrupole_coupling_size_MHz": 4.42, "highest_NQR_line_MHz": 1.19}}}, "structure": {"cell": {"a": 5.705, "c": 3.879}, "sites": [["Sr", "1a", 0, 0, 0], ["Y", "1c", 0.5, 0.5, 0], ["Mg", "2e", 0, 0.5, 0.5]], "relaxed_in": "r²SCAN", "starting_structure": "a calculated one from the Alexandria database"}, "ground_state": {"method": "r²SCAN", "program": "dft", "energy_above_hull_meV_per_atom": 71, "magnetic_order": "none"}, "notes_on_the_results": {"notes": ["At Sr and Y, a coarser mesh of k-points may change the gradient by up to a quarter, or by 0.04 × 10²¹ V/m² where it is small.", "Where the asymmetry is near 1, Vzz's sign and axis say little."]}, "run_times": {"this_property": ["r²SCAN single point with electric field gradients (4 atoms, 7,840 k-points): 16 s on 16 vCPUs (Intel Xeon).", "r²SCAN single point with electric field gradients (4 atoms, 3,000 k-points): 34 s on 4 vCPUs (Intel Xeon).", "Together these used 6.5 vCPU-minutes."]}}